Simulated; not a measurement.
{"material": "R-3m PtCoO₂(01-12) on P6₃/m Nb₃S₄(10-10)", "family": "joints between two conductors", "design": {"substrate": "Nb3S4", "film": "PtCoO2", "fit": 1}, "method": "One abrupt interface between two stoichiometric slabs in vacuum, at 0 K, with the film strained to the substrate. Indices are on the axes of each space group's standard setting. Each crystal was relaxed beforehand in r²SCAN+rVV10 in VASP. The learned potential PET-MAD ranked its faces and endings, and with D3 chose the arrangement, and but for magnetic metals and some other magnets set the film's thinning and inner displacements and each slab's far face, which DFT holds as they are. r²SCAN+rVV10 in our DFT code (PAW, 480 eV, dipole correction) relaxed up to 6 Å on each side of the interface, and the same atoms of each slab alone, for up to three pairs of endings. The values are those of the pair with the highest work of separation less the cost of its two cuts, which is the potential's less what the bare slabs gain in DFT.", "check_against_measurements": {"summary": "The works were compared with published values for 30 pairs. The 6 pairs of solid elements, whose values rest on estimated surface energies, were 0.27 J/m² off (root mean square), but the 24 of a metal on a carbide, nitride or boride, mostly measured as liquid drops and then raised by 28% (the median by which the solid metals' calculated surface energies exceed their liquids' measured surface tensions), were 1.3 J/m² too high on average, and their differences hardly beat predicting none (1.15 against 1.26 J/m²). The work functions of 41 faces, nearly all of elements, were 0.31 eV off, and 0.11 eV too low on average. Works between other compounds, and the distance, are unchecked. About a fifth of the library was added after this comparison: most of its magnets, ordered alloys and semimetals, every crystal of over 24 atoms, and those with Pr, Nd or a noble gas.", "properties": {"work of separation": {"bar": "missed, with an error in a change of 1.18 J/m², against a bar of 0.45 and 1.44 for predicting no change", "least_change_taken_as_resolved": "1.45 J/m²"}, "contact potential": {"bar": "missed, with an error in a change of 0.41 eV, against a bar of 0.30 and 0.82 for predicting no change", "least_change_taken_as_resolved": "0.45 eV"}}}, "warnings": ["Nothing tests how far the two crystals would react in time, or whether this interface could be grown. Other faces, endings or oxygen contents can give very different values."], "substrate": {"formula": "Nb3S4", "space_group": "P6_3/m", "lattice_lengths_A": [9.586, 9.586, 3.385], "face": "(10-10)", "cells_in_the_ending": 1, "outer_planes_before_relaxing": "Nb, S at 0.5 Å, S at 1.4 Å, Nb at 1.9 Å", "on_the_relaxed_bare_face": "each element's outermost atom lies at a depth of 0.0 Å for Nb and 0.2 Å for S", "bare_work_function_eV": 3.64}, "film": {"formula": "PtCoO2", "space_group": "R-3m", "lattice_lengths_A": [2.815, 2.815, 17.819], "face": "(01-12)", "cells_in_the_ending": 1, "outer_planes_before_relaxing": "O, PtCo at 0.5 Å, O at 1.1 Å, O at 2.4 Å", "on_the_relaxed_bare_face": "each element's outermost atom lies at a depth of 0.0 Å for O, 0.6 Å for Co and 0.7 Å for Pt", "note": "The lattice lengths are the unstrained crystal's, and the bare levels the strained film's.", "bare_work_function_eV": 5.26}, "fit": "6 cells of PtCoO₂(01-12) on 3 of Nb₃S₄(10-10), with [6-4-21] along [0001], in 97.3 Å² and 204 atoms; the film is strained by −1.8% and −4.7% in the plane and +3.3% along its normal", "values": {"work_of_separation_J_per_m2": 1.58, "shortest_distance_across_A": 2.07, "contact_potential_eV": 1.62}, "standard_errors": {}, "definitions": {"work_of_separation_J_per_m2": "The energy to part the interface into two relaxed slabs, with the film still strained.", "shortest_distance_across_A": "The shortest distance between an atom of the substrate and one of the film.", "contact_potential_eV": "The film's work function less the substrate's, on the bare faces that join."}, "search": ["the learned potential PET-MAD, with D3's dispersion, relaxed 32 placings of 2 pairs of endings, and has a work of separation of 1.83 J/m² for this one", "Nb₃S₄ ends, before relaxing and in one cell of its face, in Nb, S at 0.5 Å, S at 1.4 Å, Nb at 1.9 Å", "PtCoO₂ ends, before relaxing and in one cell of its face, in O, PtCo at 0.5 Å, O at 1.1 Å, O at 2.4 Å"], "other_endings": ["in the same DFT with Nb₃S₄ ending in S, S₂ at 0.4 Å, Nb at 0.7 Å, Nb₂ at 1.8 Å, which ranks 0.93 J/m² behind: contact potential +0.18 eV and work of separation 0.64 J/m², with a bare work function of 5.08 eV for Nb₃S₄ and O–Nb nearest across (its joined cell's furthest atom, of Nb, moved 0.66 Å)"], "bonding": "shortest distance across 2.07 Å (O–Nb, the film's atom first); contacts within 1.17 times their covalent radii and 0.7 Å of both atoms' shortest: O–Nb 3.1 per nm² at 2.07–2.22 Å, Co–Nb 2.1 per nm² at 2.43–2.85 Å, Pt–Nb 3.1 per nm² at 2.63–3.04 Å", "structure": {"cell_A": [[-10.154, 0.0, 0.0], [-3.385, -9.586, 0.0], [0.0, 0.0, 40.96]], "symbols": "S S S Nb Nb Nb Nb S S S Nb S S Nb S S S Nb Nb Nb Nb S S S Nb S S Nb S S S Nb Nb Nb Nb S S S Nb S S Nb S S S Nb Nb Nb Nb S S S Nb S S Nb S S S Nb Nb Nb Nb S S S Nb S S Nb S S S Nb Nb Nb Nb S S S Nb S S Nb O Co Pt O O Co Pt O O Co Pt O O Co Pt O O Co Pt O O Co Pt O O Co Pt O O Co Pt O O Co Pt O O Co Pt O O Co Pt O O Co Pt O O Co Pt O O Co Pt O O Co Pt O O Co Pt O O Co Pt O O Co Pt O O Co Pt O O Co Pt O O Co Pt O O Co Pt O O Co Pt O O Co Pt O O Co Pt O O Co Pt O O Co Pt O O Co Pt O O Co Pt O O Co Pt O", "substrate_atoms": 84, "positions_from_the_learned_potential_A": [[-7.61, -7.8, 6.64], [-9.31, -4.82, 6.91], [-9.31, -1.31, 7.13], [-7.61, -3.04, 7.55], [-9.31, -8.45, 8.26], [-7.62, -6.13, 8.42], [-9.31, -2.01, 9.55], [-7.62, -3.82, 9.81], [-7.62, -0.07, 9.8], [-9.31, -6.79, 10.09], [-9.31, -8.91, 11.64], [-9.31, -1.76, 12.1], [-7.62, -7.82, 13.05], [-7.62, -0.68, 13.51], [-7.62, -2.86, 14.96], [-9.31, -9.59, 15.34], [-9.31, -5.89, 15.44], [-7.62, -7.66, 15.67], [-9.3, -3.53, 16.6], [-7.58, -1.27, 16.86], [-9.32, -6.74, 17.77], [-7.65, -8.52, 18.0], [-7.61, -4.81, 18.1], [-9.28, -1.92, 18.48], [-9.25, -4.07, 19.92], [-9.4, -6.54, 20.42], [-7.46, -3.18, 21.39], [-7.75, -5.53, 21.85], [-4.23, -7.8, 6.64], [-5.92, -4.82, 6.91], [-5.92, -1.31, 7.13], [-4.23, -3.04, 7.55], [-5.92, -8.45, 8.26], [-4.23, -6.13, 8.42], [-5.92, -2.01, 9.55], [-4.23, -3.82, 9.81], [-4.23, -0.07, 9.8], [-5.93, -6.79, 10.09], [-5.92, -8.91, 11.64], [-5.92, -1.76, 12.1], [-4.23, -7.82, 13.05], [-4.23, -0.68, 13.51], [-4.23, -2.86, 14.96], [-5.92, -9.59, 15.34], [-5.92, -5.89, 15.44], [-4.23, -7.66, 15.67], [-5.92, -3.55, 16.6], [-4.26, -1.27, 16.84], [-5.95, -6.76, 17.77], [-4.24, -8.51, 18.01], [-4.24, -4.84, 18.06], [-5.9, -1.98, 18.53], [-5.86, -4.25, 19.95], [-6.09, -6.69, 20.38], [-4.21, -3.28, 21.55], [-4.42, -5.73, 21.86], [-11.0, -7.8, 6.64], [-2.54, -4.82, 6.91], [-2.54, -1.31, 7.13], [-11.0, -3.04, 7.55], [-12.69, -8.45, 8.26], [-11.0, -6.13, 8.42], [-2.54, -2.01, 9.55], [-11.0, -3.82, 9.81], [-0.85, -0.07, 9.8], [-2.54, -6.79, 10.09], [-12.69, -8.91, 11.64], [-2.54, -1.76, 12.1], [-11.0, -7.82, 13.05], [-0.85, -0.68, 13.51], [-11.0, -2.86, 14.96], [-12.69, -9.59, 15.34], [-2.54, -5.89, 15.44], [-11.0, -7.66, 15.67], [-2.54, -3.54, 16.59], [-0.85, -1.27, 16.86], [-2.54, -6.75, 17.78], [-10.99, -8.51, 18.01], [-11.0, -4.79, 18.1], [-2.57, -1.94, 18.48], [-2.65, -4.13, 19.89], [-2.56, -6.55, 20.45], [-11.05, -2.89, 21.06], [-11.0, -5.23, 21.73], [-8.43, -7.49, 34.32], [-10.14, -7.46, 33.69], [-7.38, -8.98, 33.64], [-9.67, -5.73, 33.1], [-9.85, -7.87, 31.9], [-9.35, -6.19, 31.3], [-8.79, -9.39, 31.25], [-11.1, -6.11, 30.67], [-9.02, -6.66, 29.48], [-10.77, -6.58, 28.87], [-7.95, -8.17, 28.88], [-10.26, -4.9, 28.27], [-10.43, -7.06, 27.1], [-9.92, -5.38, 26.48], [-9.35, -8.56, 26.49], [-4.91, -0.48, 25.81], [-9.59, -5.88, 24.68], [-4.64, -0.9, 23.98], [-8.51, -7.38, 23.96], [-7.44, -8.88, 23.28], [-6.17, -5.89, 34.32], [-7.88, -5.87, 33.69], [-5.12, -7.38, 33.64], [-7.42, -4.13, 33.1], [-7.6, -6.27, 31.9], [-7.09, -4.59, 31.3], [-6.53, -7.79, 31.25], [-8.84, -4.52, 30.67], [-6.76, -5.06, 29.48], [-8.51, -4.98, 28.87], [-5.69, -6.57, 28.88], [-8.0, -3.3, 28.25], [-8.16, -5.45, 27.08], [-7.67, -3.78, 26.44], [-7.1, -6.96, 26.46], [-6.04, -8.46, 25.81], [-7.35, -4.26, 24.61], [-5.74, -8.91, 23.97], [-6.23, -5.77, 24.0], [-5.08, -7.26, 23.25], [-3.91, -4.3, 34.32], [-5.63, -4.27, 33.69], [-2.86, -5.78, 33.64], [-5.16, -2.53, 33.1], [-5.34, -4.67, 31.9], [-4.84, -2.99, 31.3], [-4.27, -6.19, 31.25], [-6.58, -2.92, 30.67], [-4.5, -3.46, 29.48], [-6.26, -3.38, 28.87], [-3.44, -4.98, 28.88], [-5.75, -1.7, 28.25], [-5.91, -3.84, 27.07], [-5.42, -2.16, 26.43], [-4.84, -5.36, 26.47], [-3.78, -6.88, 25.86], [-5.12, -2.61, 24.6], [-3.4, -7.37, 24.05], [-4.0, -4.12, 24.07], [-2.9, -5.68, 23.36], [-1.66, -2.7, 34.32], [-3.37, -2.67, 33.69], [-10.76, -4.18, 33.64], [-2.9, -0.94, 33.1], [-3.08, -3.08, 31.9], [-2.58, -1.4, 31.3], [-2.02, -4.59, 31.25], [-4.33, -1.32, 30.67], [-2.25, -1.86, 29.48], [-4.0, -1.78, 28.87], [-11.33, -3.38, 28.88], [-3.5, -0.1, 28.25], [-3.68, -2.23, 27.07], [-3.16, -0.56, 26.43], [-2.61, -3.77, 26.52], [-11.69, -5.29, 25.96], [-2.84, -1.0, 24.61], [-11.33, -5.8, 24.11], [-1.76, -2.56, 24.14], [-10.88, -4.14, 23.5], [-9.55, -1.1, 34.32], [-1.11, -1.07, 33.69], [-8.51, -2.59, 33.64], [-4.03, -8.92, 33.1], [-0.83, -1.48, 31.9], [-3.71, -9.39, 31.3], [-9.91, -3.0, 31.25], [-5.45, -9.31, 30.67], [-10.14, -0.27, 29.48], [-1.74, -0.18, 28.87], [-9.08, -1.78, 28.88], [-4.62, -8.09, 28.26], [-1.43, -0.64, 27.08], [-4.3, -8.56, 26.45], [-10.5, -2.19, 26.54], [-9.43, -3.7, 25.9], [-3.97, -9.02, 24.65], [-9.11, -4.21, 23.98], [-9.68, -0.99, 24.18], [-8.69, -2.48, 23.52], [-10.68, -9.09, 34.32], [-12.4, -9.06, 33.69], [-6.25, -0.99, 33.64], [-11.93, -7.33, 33.1], [-12.11, -9.47, 31.9], [-11.61, -7.79, 31.3], [-7.66, -1.4, 31.25], [-3.2, -7.71, 30.67], [-11.27, -8.25, 29.48], [-13.03, -8.17, 28.87], [-6.82, -0.18, 28.88], [-2.37, -6.5, 28.28], [-12.71, -8.66, 27.09], [-12.19, -6.98, 26.5], [-8.24, -0.59, 26.5], [-7.17, -2.1, 25.82], [-11.83, -7.47, 24.71], [-6.93, -2.52, 23.97], [-10.75, -8.99, 24.13], [-6.35, -0.87, 23.37]], "relaxed_positions_A": [[-7.61, -7.8, 6.64], [-9.31, -4.82, 6.91], [-9.31, -1.31, 7.13], [-7.61, -3.04, 7.55], [-9.31, -8.45, 8.26], [-7.62, -6.13, 8.42], [-9.31, -2.01, 9.55], [-7.62, -3.82, 9.81], [-7.62, -0.07, 9.8], [-9.31, -6.79, 10.09], [-9.31, -8.91, 11.64], [-9.31, -1.76, 12.1], [-7.62, -7.82, 13.05], [-7.62, -0.68, 13.51], [-7.62, -2.86, 14.96], [-9.31, -9.59, 15.34], [-9.31, -5.89, 15.44], [-7.62, -7.66, 15.67], [-9.3, -3.54, 16.6], [-7.58, -1.24, 16.83], [-9.31, -6.72, 17.77], [-7.64, -8.5, 18.02], [-7.62, -4.79, 18.1], [-9.27, -1.89, 18.47], [-9.21, -4.0, 19.91], [-9.34, -6.47, 20.47], [-7.44, -3.09, 21.37], [-7.7, -5.42, 21.88], [-4.23, -7.8, 6.64], [-5.92, -4.82, 6.91], [-5.92, -1.31, 7.13], [-4.23, -3.04, 7.55], [-5.92, -8.45, 8.26], [-4.23, -6.13, 8.42], [-5.92, -2.01, 9.55], [-4.23, -3.82, 9.81], [-4.23, -0.07, 9.8], [-5.93, -6.79, 10.09], [-5.92, -8.91, 11.64], [-5.92, -1.76, 12.1], [-4.23, -7.82, 13.05], [-4.23, -0.68, 13.51], [-4.23, -2.86, 14.96], [-5.92, -9.59, 15.34], [-5.92, -5.89, 15.44], [-4.23, -7.66, 15.67], [-5.92, -3.55, 16.58], [-4.25, -1.25, 16.82], [-5.95, -6.75, 17.78], [-4.24, -8.49, 18.03], [-4.24, -4.84, 18.07], [-5.9, -1.96, 18.49], [-5.85, -4.21, 19.9], [-6.1, -6.64, 20.42], [-4.23, -3.24, 21.48], [-4.43, -5.7, 21.89], [-11.0, -7.8, 6.64], [-2.54, -4.82, 6.91], [-2.54, -1.31, 7.13], [-11.0, -3.04, 7.55], [-12.69, -8.45, 8.26], [-11.0, -6.13, 8.42], [-2.54, -2.01, 9.55], [-11.0, -3.82, 9.81], [-0.85, -0.07, 9.8], [-2.54, -6.79, 10.09], [-12.69, -8.91, 11.64], [-2.54, -1.76, 12.1], [-11.0, -7.82, 13.05], [-0.85, -0.68, 13.51], [-11.0, -2.86, 14.96], [-12.69, -9.59, 15.34], [-2.54, -5.89, 15.44], [-11.0, -7.66, 15.67], [-2.54, -3.55, 16.6], [-0.86, -1.24, 16.85], [-2.53, -6.74, 17.79], [-10.99, -8.49, 18.03], [-10.99, -4.78, 18.11], [-2.57, -1.92, 18.47], [-2.67, -4.13, 19.86], [-2.56, -6.56, 20.51], [-11.06, -2.93, 21.04], [-10.98, -5.26, 21.76], [-8.44, -7.52, 34.37], [-10.16, -7.49, 33.74], [-7.39, -9.01, 33.69], [-9.69, -5.76, 33.15], [-9.87, -7.9, 31.95], [-9.37, -6.22, 31.35], [-8.8, -9.42, 31.3], [-11.11, -6.14, 30.72], [-9.03, -6.69, 29.53], [-10.79, -6.61, 28.92], [-7.97, -8.2, 28.93], [-10.28, -4.93, 28.32], [-10.46, -7.07, 27.13], [-9.95, -5.39, 26.51], [-9.38, -8.58, 26.51], [-4.94, -0.5, 25.86], [-9.63, -5.87, 24.72], [-4.67, -0.9, 24.03], [-8.53, -7.37, 24.05], [-7.48, -8.88, 23.37], [-6.19, -5.92, 34.37], [-7.9, -5.9, 33.74], [-5.14, -7.41, 33.69], [-7.43, -4.16, 33.15], [-7.61, -6.3, 31.95], [-7.11, -4.62, 31.35], [-6.55, -7.82, 31.3], [-8.86, -4.55, 30.72], [-6.78, -5.09, 29.53], [-8.53, -5.01, 28.92], [-5.71, -6.6, 28.93], [-8.02, -3.33, 28.3], [-8.19, -5.47, 27.12], [-7.71, -3.79, 26.48], [-7.13, -6.98, 26.49], [-6.06, -8.48, 25.86], [-7.4, -4.25, 24.65], [-5.77, -8.92, 24.02], [-6.27, -5.77, 24.06], [-5.14, -7.25, 23.31], [-3.93, -4.33, 34.37], [-5.64, -4.3, 33.74], [-2.88, -5.81, 33.69], [-5.18, -2.56, 33.15], [-5.36, -4.7, 31.95], [-4.85, -3.02, 31.35], [-4.29, -6.22, 31.3], [-6.6, -2.95, 30.72], [-4.52, -3.49, 29.53], [-6.27, -3.41, 28.92], [-3.45, -5.01, 28.93], [-5.77, -1.73, 28.31], [-5.95, -3.86, 27.11], [-5.46, -2.18, 26.47], [-4.88, -5.38, 26.52], [-3.81, -6.89, 25.9], [-5.16, -2.61, 24.66], [-3.45, -7.37, 24.08], [-4.04, -4.13, 24.15], [-2.95, -5.67, 23.41], [-1.67, -2.73, 34.37], [-3.39, -2.7, 33.74], [-10.78, -4.21, 33.69], [-2.92, -0.97, 33.15], [-3.1, -3.11, 31.95], [-2.6, -1.43, 31.35], [-2.03, -4.62, 31.3], [-4.34, -1.35, 30.72], [-2.26, -1.89, 29.53], [-4.02, -1.81, 28.92], [-11.35, -3.41, 28.93], [-3.51, -0.13, 28.31], [-3.71, -2.25, 27.11], [-3.19, -0.58, 26.48], [-2.63, -3.78, 26.56], [-11.72, -5.3, 25.99], [-2.87, -1.01, 24.66], [-11.37, -5.81, 24.09], [-1.8, -2.56, 24.14], [-10.91, -4.14, 23.5], [-9.57, -1.13, 34.37], [-1.13, -1.1, 33.74], [-8.52, -2.62, 33.69], [-4.05, -8.95, 33.15], [-0.84, -1.51, 31.95], [-3.72, -9.42, 31.35], [-9.93, -3.03, 31.3], [-5.47, -9.34, 30.72], [-10.16, -0.3, 29.53], [-1.76, -0.21, 28.92], [-9.09, -1.81, 28.93], [-4.64, -8.12, 28.31], [-1.45, -0.66, 27.12], [-4.32, -8.57, 26.49], [-10.52, -2.2, 26.56], [-9.46, -3.71, 25.92], [-4.01, -9.02, 24.69], [-9.16, -4.19, 24.0], [-9.71, -0.99, 24.19], [-8.72, -2.48, 23.5], [-10.7, -9.12, 34.37], [-12.41, -9.09, 33.74], [-6.27, -1.02, 33.69], [-11.95, -7.36, 33.15], [-12.13, -9.5, 31.95], [-11.62, -7.82, 31.35], [-7.67, -1.43, 31.3], [-3.21, -7.74, 30.72], [-11.29, -8.28, 29.53], [-13.04, -8.2, 28.92], [-6.84, -0.21, 28.93], [-2.38, -6.53, 28.33], [-12.72, -8.67, 27.13], [-12.21, -6.98, 26.53], [-8.26, -0.6, 26.52], [-7.21, -2.11, 25.86], [-11.88, -7.46, 24.74], [-6.96, -2.51, 24.0], [-10.8, -8.98, 24.14], [-6.38, -0.87, 23.41]], "largest_force_eV_per_A": 0.072}, "run_times": ["structure search with the learned potential PET-MAD and D3 (204 atoms): 424 s on 16 vCPUs (AMD EPYC).", "r²SCAN+rVV10 relaxation of a slab in our DFT code, 5 runs (84 to 204 atoms): 49 to 1,641 s each on 16 vCPUs (AMD EPYC, Intel Xeon).", "r²SCAN+rVV10 single point of a slab in our DFT code, 2 runs (204 atoms): 261 to 873 s each on 60 vCPUs (AMD EPYC, Intel Xeon).", "r²SCAN+rVV10 single point of a slab in our DFT code, 3 runs (84 to 120 atoms): 67 to 136 s each on 16 vCPUs (AMD EPYC, Intel Xeon)."]}